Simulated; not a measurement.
{"formula": "C10H12N2O4S", "space_group": "P-1", "property": "orbital make-up of the electronic states", "method": {"name": "r²SCAN+rVV10, with Löwdin's projections of the states", "program": "our DFT code", "known_error": "In our tests on 61 crystals, our DFT code and VASP agreed within 0.05 eV on a centre and 1 point on a share nine times in ten, but another choice of orbitals often changes a share by 10 to 60% of itself, and typically moves a centre by 0.1 eV, or by 0.3 for an early metal's d and 0.7 for a metal's p."}, "notes": ["Our DFT code projects the states on free atoms' orbitals, made orthogonal by Löwdin's method, and our own script averages over energy, so counts and shares are approximate.", "A shell's centre is the mean energy of the middle 80% of its filled states, over all its element's atoms, and its marks are the means around their 10% and 90% points. Its count includes its share of the bonds, so a formally empty shell has one too.", "What a shell has below the lowest energy that is counted, as in the 2s bands of N, O and F, is left out, so its count can be short.", "Energies are from the valence-band top, and states are counted down to −12 eV. A shell may have gaps between its marks, so its centre is a mean and needn't be a level. Weight in a distant band can pull a mark far out, and the centre too.", "The shares of the highest filled and the lowest empty state are means over any states that are degenerate with them. Those within 0.3 eV can differ, since a flatter band nearby can outweigh that state.", "The rest of the states lies in shells that aren't named, such as most elements' outer s, or in no orbital, as between the atoms.", "The remaining notes are on the crystal's structure and ground state.", "In a crystal of molecules, the gap in r²SCAN+rVV10 was typically 35 to 45% narrower than by G₀W₀ in our tests."], "structure": {"cell": {"a": 7.758, "b": 8.437, "c": 8.907, "alpha": 94.19, "beta": 112.04, "gamma": 91.54}, "sites": [["C", "2i", 0.1103, 0.2162, 0.4535], ["C", "2i", 0.1718, 0.3552, 0.8431], ["C", "2i", 0.2213, 1.0023, 0.9844], ["C", "2i", 0.2402, 0.4752, 0.3476], ["C", "2i", 0.2743, 0.5329, 0.0785], ["C", "2i", 0.2816, 0.5753, 0.2429], ["C", "2i", 0.3401, 0.6694, 0.5634], ["C", "2i", 0.3448, 0.7331, 0.3085], ["C", "2i", 0.3704, 0.858, 0.2068], ["C", "2i", 0.3737, 0.7821, 0.4663], ["H", "2i", 0.028, 0.2983, 0.4946], ["H", "2i", 0.0341, 0.1003, 0.4125], ["H", "2i", 0.0732, 0.2526, 0.796], ["H", "2i", 0.08, 0.0071, 0.8968], ["H", "2i", 0.1231, 0.4528, 0.7671], ["H", "2i", 0.244, 0.2035, 0.5511], ["H", "2i", 0.2706, 0.1187, 0.0505], ["H", "2i", 0.3103, 0.3261, 0.8496], ["H", "2i", 0.3143, 0.9621, 0.9256], ["H", "2i", 0.3485, 0.6379, 0.7949], ["H", "2i", 0.4173, 0.9038, 0.5167], ["H", "2i", 0.4243, 0.8246, 0.7648], ["O", "2i", 0.1756, 0.398, 0.0042], ["O", "2i", 0.209, 0.8892, 0.094], ["O", "2i", 0.3534, 0.6153, 0.0133], ["O", "2i", 0.4825, 0.0682, 0.766], ["N", "2i", 0.2704, 0.5208, 0.502], ["N", "2i", 0.3753, 0.7117, 0.7205], ["S", "2i", 0.1385, 0.2816, 0.276]], "relaxed_in": "r²SCAN+rVV10", "starting_structure": "a measured one from the Crystallography Open Database"}, "values": {"filled_shells": {"C 2p": {"electrons_per_atom": 2.5, "centre_eV": -5.8, "lower_mark_eV": -9.5, "upper_mark_eV": -2.3}, "H 1s": {"electrons_per_atom": 0.6, "centre_eV": -6.05, "lower_mark_eV": -9.9, "upper_mark_eV": -3.2}, "O 2p": {"electrons_per_atom": 4.4, "centre_eV": -4.56, "lower_mark_eV": -8.3, "upper_mark_eV": -1.9}, "N 2p": {"electrons_per_atom": 3.8, "centre_eV": -4.75, "lower_mark_eV": -9.8, "upper_mark_eV": -0.9}, "S 3p": {"electrons_per_atom": 3.8, "centre_eV": -2.76, "lower_mark_eV": -6.3, "upper_mark_eV": -0.3}}, "shares_within_0.3_eV_of_the_valence_band_top_percent": {"C 2p": 47, "S 3p": 30, "N 2p": 14, "O 2p": 7, "H 1s": 2, "the rest": 1}, "shares_within_0.3_eV_of_the_conduction_band_bottom_percent": {"C 2p": 66, "O 2p": 17, "N 2p": 11, "H 1s": 1, "S 3p": 1, "the rest": 5}, "shares_of_the_highest_filled_state_percent": {"C 2p": 46, "S 3p": 31, "N 2p": 15, "O 2p": 5, "H 1s": 2, "the rest": 1}, "shares_of_the_lowest_empty_state_percent": {"C 2p": 66, "O 2p": 18, "N 2p": 7, "S 3p": 2, "H 1s": 1, "the rest": 5}}, "ground_state": {"method": "r²SCAN+rVV10", "program": "our DFT code", "energy_above_hull_meV_per_atom": 210, "magnetic_order": "none"}, "notes_on_the_results": {"notes": ["The remaining notes are on the crystal's structure and ground state.", "Its volume ends 8% smaller than in the measured structure from which it began. The calculation leaves out thermal and zero-point expansion."]}, "run_times": {"this_property": ["Our DFT code, r²SCAN+rVV10 single point with density of states (58 atoms, 36 k-points, 392-point k-mesh for the density of states): 79 s on 16 vCPUs (AMD EPYC)."]}}